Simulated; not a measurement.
{"formula": "Mn2CuSn2", "space_group": "Pmma", "property": "relaxed structure and formation energy", "method": {"name": "r²SCAN", "program": "dft", "known_error": "On magnetic metals in our tests, it missed measured formation enthalpies by 0.08 eV per atom and volumes by 2% on average. Its competing phases and elements may have used any of our builds. Put on one zero, their energies agreed within 0.13 meV per atom in nine of ten, but about one magnetic run in fifty ended in another state."}, "notes": ["A learned potential took the relaxation's first steps, and DFT finished it. No distortion of lower symmetry was looked for, except any that an order of spins or orbitals brings, so the crystal may be unstable against one.", "The values with spin–orbit coupling rest on a further run, with no atom moved and the spins started along c. All the others leave it out.", "The hull is built from a list of measured and predicted phases of these elements, in the same method. Most of those were relaxed by a learned potential and then loosely by DFT, which in a few left the potential's cell as it was.", "In our tests the cohesive energies of 22 transition metals missed by 0.4 eV per atom on average, and a compound carries its elements' errors in proportion.", "The states at the Fermi level are averaged over about 0.1 eV.", "A label such as Mn1 counts that element's sites, in the structure's order.", "The formation energy is relative to antiferromagnetic δ-Mn (lower in r²SCAN than its usual form), fcc Cu and grey Sn.", "Our list of phases has no other structure of this formula, so none was compared.", "r²SCAN puts grey tin, the reference for Sn, about 0.1 eV per atom too far below white tin, the metal (against the real difference in Mehl et al., arXiv:2010.07168). So a metal's formation energy can be about 0.1 eV too high for each Sn atom, as our fit to measured intermetallics also finds, with a wide scatter. That changes its energy above the hull only where elemental Sn is a competing phase.", "r²SCAN can give a metal moments that are too large, or that the real one lacks, and can choose the wrong order.", "r²SCAN's large moments on Mn made several metals' volumes over 5% too large in our tests."], "caution": "Some of these results are doubtful; see the notes after them.", "values": {"formation_energy_eV_per_atom": 0.003, "energy_above_hull_meV_per_atom": 76, "cohesive_energy_eV_per_atom": 3.37, "band_gap_eV": 0.0, "states_at_fermi_level_per_eV_per_atom": 0.41, "unenhanced_sommerfeld_coefficient_mJ_per_K2_per_mol_of_atoms": 0.96, "density_g_per_cm3": 7.71, "volume_Å3_per_atom": 17.71, "magnetic_order": "antiferromagnetic", "kind_of_order_is_decided_in_this_method": false, "net_moment_μB_per_formula_unit": 0.0, "formation_energy_with_spin_orbit_eV_per_atom": 0.004, "band_gap_with_spin_orbit_eV": 0.0, "states_at_fermi_level_with_spin_orbit_per_eV_per_atom": 0.41, "dimensions_of_bonding": 3, "is_polar": false, "nearest_neighbours_Å": {"Mn–Sn": 2.62, "Cu–Cu": 2.7}, "neighbours": {"Mn1": "6 Sn (2 at 2.68 and 4 at 2.73 Å) and 4 Mn (2 at 2.70 and 2 at 2.99 Å)", "Mn2": "5 Sn (1 at 2.62, 2 at 2.72 and 2 at 2.73 Å), 4 Cu at 2.79 Å and 2 Mn at 2.99 Å", "Cu": "2 Cu at 2.70 Å, 4 Mn at 2.79 Å and 6 Sn (4 at 2.95 and 2 at 3.12 Å)", "Sn1": "5 Mn (1 at 2.62, 2 at 2.68 and 2 at 2.72 Å) and 4 Cu at 2.95 Å", "Sn2": "6 Mn at 2.73 Å, 2 Cu at 3.12 Å and 2 Sn at 3.35 Å"}, "lowest_mixture_of_other_formulas": [{"formula": "MnCuSn", "space_group": "F-43m", "share_of_atoms": 0.6, "formation_energy_eV_per_atom": -0.088, "structure_is_from": "our own calculations"}, {"formula": "Mn3Sn2", "space_group": "Pnma", "share_of_atoms": 0.333, "formation_energy_eV_per_atom": -0.062, "structure_is_from": "the Materials Project"}, {"formula": "Sn", "share_of_atoms": 0.067}], "energy_above_that_mixture_meV_per_atom": 76}, "structure": {"cell": {"a": 5.396, "b": 4.318, "c": 7.601}, "sites": [["Mn", "2a", 0, 0, 0], ["Mn", "2e", 0.25, 0, 0.351], ["Cu", "2d", 0, 0.5, 0.5], ["Sn", "2e", 0.25, 0, 0.6951], ["Sn", "2f", 0.25, 0.5, 0.1302]], "relaxed_in": "r²SCAN", "before_relaxation": {"source": "a calculated one from the Open Quantum Materials Database", "space_group": "Pmma", "cell": {"a": 5.32, "b": 4.302, "c": 7.303}, "sites": [["Mn", "2a", 0, 0, 0], ["Mn", "2e", 0.25, 0, 0.3364], ["Cu", "2d", 0, 0.5, 0.5], ["Sn", "2e", 0.25, 0, 0.6917], ["Sn", "2f", 0.25, 0.5, 0.1242]]}}, "notes_on_the_results": {"notes": ["The magnetic order is undecided, since the lowest states are too close to rank with confidence."]}, "run_times": {"relaxation_and_ground_state": ["The learned potential PET-OMat, first guess at the structure, which DFT may not use (10 atoms): 7 s on 4 vCPUs (Intel Xeon).", "r²SCAN single point, 6 runs (10 atoms, spin-polarised): from 8 s (72 k-points) to 26 s (240 k-points, light settings) on 4 vCPUs (AMD EPYC), summing to 1.8 min.", "r²SCAN single point, 16 runs (spin-polarised): from 11 s (10 atoms, 490 k-points) to 53 s (20 atoms, 252 k-points) on 16 vCPUs, summing to 6.9 min.", "r²SCAN relaxation, 5 runs (spin-polarised): from 24 s (10 atoms, 240 k-points, 7 steps) to 69 s (20 atoms, 252 k-points, 4 steps) on 16 vCPUs, summing to 3.1 min.", "r²SCAN single point with band energies (20 atoms, 252 k-points, bands at 150 k-points, spin-polarised): 56 s on 16 vCPUs (AMD EPYC).", "r²SCAN single point with density of states (20 atoms, 72 k-points, 576-point k-mesh for the density of states, spin-polarised): 50 s on 16 vCPUs (AMD EPYC).", "r²SCAN+SOC single point with density of states (20 atoms, 72 k-points, 576-point k-mesh for the density of states): 2.4 min on 16 vCPUs (AMD EPYC).", "Together these used 3.9 vCPU-hours."]}}